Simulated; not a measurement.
{"formula": "K3As", "space_group": "P6_3/mmc", "property": "electric field gradients and quadrupole couplings", "method": {"name": "r²SCAN+rVV10", "program": "dft", "known_error": "In our tests on 74 crystals, 83 quadrupole couplings of various elements lay typically 10% from the measured ones, and within 25% four times in five, though small ones can be far off."}, "notes": ["The gradients are for atoms at rest. Vzz is the tensor's principal value of largest size. A coupling is the size of eQVzz/h, for the isotope's tabulated quadrupole moment Q (Stone, IAEA, INDC(NDS)-0833, 2021). A site's number counts its element's sites in the structure's order."], "caution": "The crystal's structure or ground state is in some doubt; see the notes after the results.", "values": {"sites": {"K1": {"Vzz_1e21_V_per_m2": 4.43, "asymmetry": 0.0, "isotope": "39K", "quadrupole_coupling_size_MHz": 6.46, "highest_NQR_line_MHz": 3.23}, "K2": {"Vzz_1e21_V_per_m2": -1.44, "asymmetry": 0.0, "isotope": "39K", "quadrupole_coupling_size_MHz": 2.1, "highest_NQR_line_MHz": 1.05}, "As": {"Vzz_1e21_V_per_m2": 1.97, "asymmetry": 0.0, "Vzz_axis": "along c (towards a neighbouring K)", "isotope": "75As", "quadrupole_coupling_size_MHz": 14.8, "highest_NQR_line_MHz": 7.41}}}, "structure": {"cell": {"a": 5.748, "c": 10.164}, "sites": [["K", "2b", 0, 0, 0.25], ["K", "4f", "1/3", "2/3", 0.5816], ["As", "2c", "1/3", "2/3", 0.25]], "relaxed_in": "r²SCAN+rVV10", "starting_structure": "a measured one from the Crystallography Open Database"}, "ground_state": {"method": "r²SCAN+rVV10", "program": "dft", "energy_above_hull_meV_per_atom": 0, "magnetic_order": "none"}, "notes_on_the_results": {"notes": ["By Löwdin's projections, As's p orbital along the axis of Vzz holds 1.58 electrons, and the two across it 1.60 each on average. These counts move charge from anions to cations, so they compare only between sites with like neighbours, and to about 0.03 electron. In our tests an imbalance of under 0.2 electron followed the gradient poorly.", "The remaining notes are on the crystal's structure and ground state.", "At its size, the gap in r²SCAN+rVV10 is typically 20 to 40% too narrow, by our tests, and can be under half the real one."]}, "run_times": {"this_property": ["r²SCAN+rVV10 single point with electric field gradients (8 atoms, 196 k-points): 8 s on 4 vCPUs (AMD EPYC).", "r²SCAN+rVV10 single point (8 atoms, 196 k-points): 11 s on 4 vCPUs (AMD EPYC).", "Together these used 76 vCPU-seconds."]}}